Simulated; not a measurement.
{"formula": "KHgI3", "space_group": "Pna2_1", "property": "Bader charges", "method": {"name": "r²SCAN+rVV10, with Bader's analysis of the density", "program": "our DFT code", "known_error": "In our tests on over 100 crystals, our DFT code's and VASP's mean charges of an element differed by 0.01 e in the median, and by about 0.3 e at most, in perchlorates, where our DFT code's match a calculation with all the electrons."}, "notes": ["Sites are numbered by element in the order of the structure's list, and are given only where an element's atoms differ by 0.05 e or more.", "A Bader charge is not an oxidation state: in a salt it's usually smaller, and in an alloy it also counts how the atoms share the space.", "Our own script averages the atoms' charges, and gives any maximum of the density on a bond between two like atoms of a non-metal or metalloid to those atoms.", "The values leave out spin–orbit coupling.", "The remaining notes are on the crystal's structure and ground state.", "The gap of a halide in r²SCAN+rVV10 is typically 25 to 35% too narrow, by our tests.", "With spin–orbit coupling a gap in r²SCAN+rVV10 is usually too narrow, so it needn't be nearer the real one than the gap without."], "caution": "The crystal's structure or ground state is in some doubt; see the notes after the results.", "values": {"mean_charges_e": {"K": 0.84, "Hg": 0.42, "I": -0.42}, "charges_of_unlike_sites_e": {"I1": -0.39, "I2": -0.42, "I3": -0.45}, "mean_basin_volumes_Å3": {"K": 22.9, "Hg": 28.2, "I": 50.4}}, "structure": {"cell": {"a": 8.439, "b": 8.252, "c": 11.653}, "sites": [["K", "4a", 0.1147, 0.0806, 0], ["Hg", "4a", 0.3262, 0.1412, 0.3404], ["I", "4a", -0.0558, 0.6861, 1.0063], ["I", "4a", 0.308, 0.3452, 0.8007], ["I", "4a", 0.2757, 0.3804, 0.1791]], "relaxed_in": "r²SCAN+rVV10", "starting_structure": "a calculated one from the Materials Project"}, "ground_state": {"method": "r²SCAN+rVV10", "program": "our DFT code", "energy_above_hull_meV_per_atom": 1, "magnetic_order": "none"}, "notes_on_the_results": {"notes": ["The remaining notes are on the crystal's structure and ground state.", "The crystal's relaxation moved far from the starting structure.", "The ground state's band edges weren't searched for again with spin–orbit coupling, so its gap with that may be too wide."]}, "run_times": {"this_property": ["Our DFT code, r²SCAN+rVV10 single point with Bader charges (20 atoms, 72 k-points): 45 s on 16 vCPUs (AMD EPYC)."]}}